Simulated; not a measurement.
{"formula": "MoSe2", "space_group": "P6_3/mmc", "property": "a dopant's or impurity's charge states, levels and formation energy", "of": {"defect": "Al on Mo's site"}, "series": ["Guests on Mo's site in MoSe2 (P6_3/mmc)", "Al on Mo's site in different crystals"], "results": {"r²SCAN+rVV10": {"method": {"name": "r²SCAN+rVV10 supercell at one k-point, searched from several starting structures in PBEsol, corrected for its size, and set against HSE06's band edges, with the energies of the states that are stable or nearly so from a larger supercell of 114 atoms at four k-points", "program": "VASP 6.6.1 for the supercells and the alignment of the band edges, and our DFT code for the host's permittivities, gap in HSE06 and competing phases, with our own scripts for the search, the relaxations and the size correction", "known_error": "As it's run here, 23 levels of single acceptors were 0.20 eV from measured ones on average, or 48% of their mean depth, and mostly too deep. It gave no value for 1 more, which may be the harder ones. The tests of the method as it's run here weren't blind: the calculation, and our rules for which values count, were refined after results on those cases had been seen, though nothing was fitted to them. With earlier builds and no larger supercell, a blind test missed our pass mark on 15 acceptors, whose depths were 0.20 eV from measured ones on average (75% of the mean depth), and mostly too large. Formation energies were checked only for 8 interstitial 3d metals in Si, and were 0.43 eV (16%) from measured ones on average, and mostly too low.", "formation_energies": "They are VASP's, all raised by 0.01 eV, which is our DFT code's difference from it on single points at a charge of −1, each with its own elements. That is because VASP's PAW files here are lighter."}, "values": {"host_band_gap_in_HSE06_eV": 1.39, "stable_charges": [0, -1, -2, -3], "transition_levels": [{"charges": "0/-1", "above_valence_band_eV": 0.48, "below_conduction_band_eV": 0.91}, {"charges": "-1/-2", "above_valence_band_eV": 0.86, "below_conduction_band_eV": 0.53}, {"charges": "-2/-3", "above_valence_band_eV": 1.17, "below_conduction_band_eV": 0.23}], "formation_energy_with_fermi_level_at_valence_band_top_eV": {"+1": 3.13, "0": 2.91, "-1": 3.4, "-2": 4.25, "-3": 5.42}, "formation_energy_with_fermi_level_in_mid_gap_eV": 2.7, "growth_for_these_energies": {"favours_the_defect": "most", "chemical_potentials_from_elements_at_0_K_eV": {"Al": -2.48, "Mo": -2.27}, "in_equilibrium_with": ["elemental Se", "solid Al₂Se₃ from the Materials Project"]}, "unpaired_electrons": {"0": 1, "-1": 2, "-2": 1, "-3": 0}, "capture_of_a_carrier": {"check_of_the_relaxation_energy": {"method": "r²SCAN+rVV10 in VASP, on its own structures, corrected for each cell's size", "in_the_first_supercell_at_one_k_point_eV": 0.06, "in_114_atoms_with_four_k_points_eV": 0.05}, "charge_before": 0, "captures": "electron", "zero_phonon_line_eV": 0.91, "relaxation_energy_eV": 0.06, "mean_phonon_energy_meV": null, "huang_rhys_factor": null, "classical_barrier_to_nonradiative_capture_eV": null, "emission_peak_if_radiative_eV": 0.85, "emission_width_at_300_K_eV": 0.13}}, "bader_charges": {"method": "Bader's partition of r²SCAN+rVV10's density in our DFT code, on VASP's structures and spins, in units of e. They are usually much smaller than formal charges.", "by_the_cell's_charge": {"0": {"guest": 2.25, "atom_that_it_replaces": 1.07, "nearest_neighbours": [{"element": "Se", "count": 6, "mean_charge": -0.78, "in_the_perfect_crystal": -0.53}]}, "−1": {"guest": 2.25, "atom_that_it_replaces": 1.07, "nearest_neighbours": [{"element": "Se", "count": 6, "mean_charge": -0.81, "in_the_perfect_crystal": -0.53}]}, "−2": {"guest": 2.27, "atom_that_it_replaces": 1.07, "nearest_neighbours": [{"element": "Se", "count": 6, "mean_charge": -0.84, "in_the_perfect_crystal": -0.53}]}, "−3": {"guest": 2.28, "atom_that_it_replaces": 1.07, "nearest_neighbours": [{"element": "Se", "count": 6, "mean_charge": -0.87, "in_the_perfect_crystal": -0.53}]}}}, "second_code": {"method": "Our DFT code repeated the stable states in r²SCAN+rVV10 as single points on VASP's structures and spins, with its own PAW files and its own energies of the elements. It then searched each for a lower electronic state, with the spin free and the atoms held. The structures, the band edges, any change in a larger supercell and any hydrogen-like estimate are taken from the first calculation, so those aren't checked.", "levels_above_valence_band": {"(0/−1)": {"VASP_eV": 0.48, "dft_eV": 0.53, "difference_as_percent_of_the_gap": 3.2}, "(−1/−2)": {"VASP_eV": 0.86, "dft_eV": 0.86, "difference_as_percent_of_the_gap": 0.4}, "(−2/−3)": {"VASP_eV": 1.17, "dft_eV": 1.17, "difference_as_percent_of_the_gap": 0.4}}, "formation_energy_from_the_elements_in_mid_gap": {"VASP_eV": 2.47, "dft_eV": 2.49, "difference_as_percent": 0.6}, "search_by_charge": {"0": "It found no state more than 0.05 eV lower.", "−1": "It found no state more than 0.05 eV lower.", "−2": "It found no state more than 0.05 eV lower.", "−3": "It found no state more than 0.05 eV lower."}}, "g0w0": {"method": "Our DFT code ran G₀W₀ from r²SCAN, without spin–orbit coupling, on the host's own cell, with a k-mesh of 5×5×2, and on the defect's closed shells, with the supercell's 54 sites and one k-point. A closed shell's quasiparticle gives the level with the atoms held, and our own code corrects that for the cell's size, taking its charge as a point. It also adds the change that treating the layers as dielectric slabs makes to r²SCAN+rVV10's level in that cell. VASP's energy of the relaxation that follows is added where an electron leaves, and subtracted where one arrives. A level that takes several electrons at once is the mean of its steps. These levels weren't converged in the cell's size or checked against measurements, and a d or f level can depend strongly on the functional from which G₀W₀ starts.", "host's_gap_eV": 1.3, "levels": {"(−2/−3)": {"r²SCAN+rVV10's_level_as_percent_of_HSE06's_gap": 84, "doubt": "Our DFT code warned of this quasiparticle, or it mixes several of r²SCAN's orbitals.", "G₀W₀'s_level_above_its_valence_band_eV": 1.25, "as_percent_of_its_gap": 96, "steps": [{"from_charge": -3, "to_charge": -2, "G₀W₀'s_level_with_the_atoms_held_eV": 1.32, "r²SCAN+rVV10's_relaxation_energy_eV": 0.04, "change_in_a_larger_supercell_eV": -0.12}]}}}}, "HSE06": {"method": {"name": "HSE06 supercell at one k-point, with the atoms relaxed from where r²SCAN+rVV10 left them after a search in PBEsol, and corrected for its size, with r²SCAN+rVV10's changes of energy in a larger supercell of 114 atoms at four k-points", "program": "Our DFT code, after the semilocal runs in VASP 6.6.1, with our own scripts for the search, the relaxations and the size correction", "known_error": "As it's run here, 22 levels of single acceptors were 0.12 eV from measured ones on average, or 29% of their mean depth. It gave no value for 2 more, which may be the harder ones. The tests of the method as it's run here weren't blind: the calculation, and our rules for which values count, were refined after results on those cases had been seen, though nothing was fitted to them."}, "values": {"host_band_gap_eV": 1.41, "stable_charges": [0, -1, -2, -3], "transition_levels": [{"charges": "0/-1", "above_valence_band_eV": 0.47, "below_conduction_band_eV": 0.94}, {"charges": "-1/-2", "above_valence_band_eV": 0.75, "below_conduction_band_eV": 0.66}, {"charges": "-2/-3", "above_valence_band_eV": 1.12, "below_conduction_band_eV": 0.29}], "capture_of_a_carrier": {"check_of_the_relaxation_energy": {"method": "r²SCAN+rVV10 in VASP, on its own structures, corrected for each cell's size", "in_the_first_supercell_at_one_k_point_eV": 0.06, "in_114_atoms_with_four_k_points_eV": 0.05}, "charge_before": 0, "captures": "electron", "zero_phonon_line_eV": 0.94, "relaxation_energy_eV": 0.03, "mean_phonon_energy_meV": null, "huang_rhys_factor": null, "classical_barrier_to_nonradiative_capture_eV": null, "emission_peak_if_radiative_eV": 0.92, "emission_width_at_300_K_eV": 0.09}}}, "DD-RSH-CAM": {"method": {"name": "DD-RSH-CAM supercell at one k-point, with the atoms relaxed from where r²SCAN+rVV10 left them after a search in PBEsol, and corrected for its size, with r²SCAN+rVV10's changes of energy in a larger supercell of 114 atoms at four k-points", "program": "Our DFT code, after the semilocal runs in VASP 6.6.1, with our own scripts for the search, the relaxations and the size correction", "known_error": "As it's run here, 20 levels of single acceptors were 0.53 eV from measured ones on average, or 122% of their mean depth, and mostly too deep. We count that as a miss. It gave no value for 4 more, which may be the harder ones. The tests of the method as it's run here weren't blind: the calculation, and our rules for which values count, were refined after results on those cases had been seen, though nothing was fitted to them."}, "values": {"host_band_gap_eV": 1.38, "stable_charges": [0, -1, -2, -3], "transition_levels": [{"charges": "0/-1", "above_valence_band_eV": 0.47, "below_conduction_band_eV": 0.91}, {"charges": "-1/-2", "above_valence_band_eV": 0.76, "below_conduction_band_eV": 0.63}, {"charges": "-2/-3", "above_valence_band_eV": 1.15, "below_conduction_band_eV": 0.23}], "capture_of_a_carrier": {"check_of_the_relaxation_energy": {"method": "r²SCAN+rVV10 in VASP, on its own structures, corrected for each cell's size", "in_the_first_supercell_at_one_k_point_eV": 0.06, "in_114_atoms_with_four_k_points_eV": 0.05}, "charge_before": 0, "captures": "electron", "zero_phonon_line_eV": 0.91, "relaxation_energy_eV": 0.03, "mean_phonon_energy_meV": null, "huang_rhys_factor": null, "classical_barrier_to_nonradiative_capture_eV": null, "emission_peak_if_radiative_eV": 0.88, "emission_width_at_300_K_eV": 0.09}}}}, "agreement": "The functionals r²SCAN+rVV10, HSE06 and DD-RSH-CAM agree that this defect can turn negative (an acceptor level), and that it is stable at a charge of 0, −1, −2 and −3. A level counts here however deep it is, and needn't dope the crystal. Of the levels that can be compared, (−1/−2) differs most: r²SCAN+rVV10, HSE06 and DD-RSH-CAM put it 62%, 53% and 55% of the way up their gaps, and differ by 9% of the gap. These results aren't independent: the hybrids start from r²SCAN+rVV10's structures and spins, or from each other's, and try no other charge, and r²SCAN+rVV10 takes HSE06's band edges.", "formation_energy_from_the_elements_in_mid_gap": {"about": "The guest comes from its element at 0 K, and any atom that it replaces returns to its own, so no compound limits their chemical potentials. The Fermi level is in the middle of HSE06's gap, and each method has its own lowest charge there. The elements have r²SCAN's structures and magnetic orders in each method, but for weak moments and moves worth under 0.05 eV, and any change that r²SCAN found in a larger supercell is added in each. Unless it's noted otherwise, the r²SCAN and rev-vdW-DF2 values are VASP's, shifted by our DFT code's difference from it on single points in r²SCAN. The HSE06 value comes from the same code and supercells as its levels, with no dispersion forces. The rev-vdW-DF2 value comes from single points in VASP on r²SCAN's structures and spins, at each charge within 0.5 eV of the lowest in r²SCAN. HSE06's and rev-vdW-DF2's formation energies haven't been checked against measurements. HSE06's value rests on elemental Mo, and a hybrid is poorly suited to a metal with partly filled d bands.", "r²SCAN+rVV10": {"program": "VASP, shifted towards our DFT code", "charge": -1, "energy_eV": 2.48}, "HSE06": {"program": "our DFT code", "charge": -1, "energy_eV": 2.47, "by_charge_with_fermi_level_at_valence_band_top_eV": {"0": 2.71, "−1": 3.18, "−2": 3.93, "−3": 5.05}}, "rev-vdW-DF2": {"program": "VASP, shifted towards our DFT code", "charge": -1, "energy_eV": 2.45}, "agreement": {"on_the_sign": "they agree", "spread_eV": 0.03, "spread_as_percent_of_the_mean_size": 1}}, "explaining_quantities": {"about": "These are for the first supercell, and the charges that came out stable, except those whose energy is only an estimate. Each functional relaxes from the last one's structure, and stops once it's predicted to gain under 8 meV more (16 in r²SCAN, after its first step), so distances may be a few hundredths of an Å off its own minimum, or still the last one's. One k-point can split bonds that should be equal, by as much as 6% for a soft centre in a narrow gap, and so a splitting of that size doesn't show a real distortion. A guest's move off its site may be false too. Orbitals are Kohn–Sham ones at the supercell's one k-point, which misses the band edges, and count from that functional's own valence-band top with no correction for the cell's charge, so they aren't transition levels. The nearest atoms needn't all be bonded.", "host_band_edges_on_r²SCAN+rVV10's_structure_with_the_mean_potentials_aligned": {"r²SCAN+rVV10": {"valence_band_top_eV": 0.0, "conduction_band_bottom_eV": 0.98}, "HSE06": {"valence_band_top_eV": -0.24, "conduction_band_bottom_eV": 1.15}}, "host_static_permittivity_in_r²SCAN_principal_values": [6.8, 16.4, 16.4], "r²SCAN+rVV10": {"moments_and_shares": "within VASP's atomic spheres", "nearest_atoms_of_the_replaced_atom_Å": {"Se": [2.52, 2.52, 2.53, 2.53, 2.53, 2.53]}, "by_charge": {"0": {"no_atom_moved_in_this_functional": true, "nearest_atoms_Å": {"Se": [2.54, 2.54, 2.55, 2.55, 2.55, 2.56]}, "guest_off_its_site_Å": 0.05, "largest_move_of_a_host_atom_Å": 0.14, "the_cell's_moment_μB": 1, "moment_on_the_guest_μB": 0.0, "highest_filled_orbital": {"eV": -0.19, "percent_on_the_guest": 0}, "lowest_empty_orbital": {"eV": 0.09, "percent_on_the_guest": 0}}, "-1": {"no_atom_moved_in_this_functional": true, "nearest_atoms_Å": {"Se": [2.53, 2.54, 2.54, 2.54, 2.54, 2.54]}, "guest_off_its_site_Å": 0.04, "largest_move_of_a_host_atom_Å": 0.11, "the_cell's_moment_μB": 2, "moment_on_the_guest_μB": 0.0, "highest_filled_orbital": {"eV": 0.17, "percent_on_the_guest": 0}, "lowest_empty_orbital": {"eV": 0.58, "percent_on_the_guest": 0}}, "-2": {"no_atom_moved_in_this_functional": true, "nearest_atoms_Å": {"Se": [2.51, 2.52, 2.52, 2.53, 2.54, 2.55]}, "guest_off_its_site_Å": 0.04, "largest_move_of_a_host_atom_Å": 0.11, "the_cell's_moment_μB": 1, "moment_on_the_guest_μB": 0.0, "highest_filled_orbital": {"eV": 0.62, "percent_on_the_guest": 0}, "lowest_empty_orbital": {"eV": 0.89, "percent_on_the_guest": 0}}, "-3": {"nearest_atoms_Å": {"Se": [2.51, 2.51, 2.51, 2.52, 2.52, 2.52]}, "guest_off_its_site_Å": 0.02, "largest_move_of_a_host_atom_Å": 0.1, "the_cell's_moment_μB": 0, "highest_filled_orbital": {"eV": 0.85, "percent_on_the_guest": 0}, "lowest_empty_orbital": {"eV": 1.19, "percent_on_the_guest": 0}}}}, "HSE06": {"moments_and_shares": "Hirshfeld's and Voronoi's, in our DFT code", "nearest_atoms_of_the_replaced_atom_Å": {"Se": [2.51, 2.51, 2.51, 2.51, 2.52, 2.52]}, "by_charge": {"0": {"nearest_atoms_Å": {"Se": [2.52, 2.53, 2.53, 2.53, 2.54, 2.55]}, "guest_off_its_site_Å": 0.04, "largest_move_of_a_host_atom_Å": 0.12, "the_cell's_moment_μB": 1, "moment_on_the_guest_μB": 0.02, "highest_filled_orbital": {"eV": -0.33, "percent_on_the_guest": 1}, "lowest_empty_orbital": {"eV": 0.62, "percent_on_the_guest": 3}}, "-1": {"nearest_atoms_Å": {"Se": [2.52, 2.52, 2.52, 2.53, 2.53, 2.53]}, "guest_off_its_site_Å": 0.04, "largest_move_of_a_host_atom_Å": 0.12, "the_cell's_moment_μB": 2, "moment_on_the_guest_μB": 0.04, "highest_filled_orbital": {"eV": 0.15, "percent_on_the_guest": 3}, "lowest_empty_orbital": {"eV": 1.01, "percent_on_the_guest": 3}}, "-2": {"nearest_atoms_Å": {"Se": [2.49, 2.5, 2.51, 2.51, 2.53, 2.54]}, "guest_off_its_site_Å": 0.05, "largest_move_of_a_host_atom_Å": 0.12, "the_cell's_moment_μB": 1, "moment_on_the_guest_μB": 0.02, "highest_filled_orbital": {"eV": 0.61, "percent_on_the_guest": 3}, "lowest_empty_orbital": {"eV": 1.43, "percent_on_the_guest": 2}}, "-3": {"nearest_atoms_Å": {"Se": [2.5, 2.5, 2.5, 2.51, 2.51, 2.51]}, "guest_off_its_site_Å": 0.02, "largest_move_of_a_host_atom_Å": 0.09, "the_cell's_moment_μB": 0, "highest_filled_orbital": {"eV": 0.96, "percent_on_the_guest": 3}, "lowest_empty_orbital": {"eV": 1.52, "percent_on_the_guest": 0}}}}, "DD-RSH-CAM": {"moments_and_shares": "Hirshfeld's and Voronoi's, in our DFT code", "nearest_atoms_of_the_replaced_atom_Å": {"Se": [2.51, 2.51, 2.52, 2.52, 2.52, 2.52]}, "by_charge": {"0": {"nearest_atoms_Å": {"Se": [2.53, 2.53, 2.53, 2.54, 2.54, 2.55]}, "guest_off_its_site_Å": 0.04, "largest_move_of_a_host_atom_Å": 0.12, "the_cell's_moment_μB": 1, "moment_on_the_guest_μB": 0.02, "highest_filled_orbital": {"eV": -0.32, "percent_on_the_guest": 1}, "lowest_empty_orbital": {"eV": 0.62, "percent_on_the_guest": 3}}, "-1": {"nearest_atoms_Å": {"Se": [2.52, 2.52, 2.53, 2.53, 2.53, 2.53]}, "guest_off_its_site_Å": 0.04, "largest_move_of_a_host_atom_Å": 0.12, "the_cell's_moment_μB": 2, "moment_on_the_guest_μB": 0.04, "highest_filled_orbital": {"eV": 0.14, "percent_on_the_guest": 3}, "lowest_empty_orbital": {"eV": 0.99, "percent_on_the_guest": 3}}, "-2": {"nearest_atoms_Å": {"Se": [2.49, 2.5, 2.51, 2.52, 2.53, 2.54]}, "guest_off_its_site_Å": 0.05, "largest_move_of_a_host_atom_Å": 0.12, "the_cell's_moment_μB": 1, "moment_on_the_guest_μB": 0.02, "highest_filled_orbital": {"eV": 0.58, "percent_on_the_guest": 3}, "lowest_empty_orbital": {"eV": 1.41, "percent_on_the_guest": 2}}, "-3": {"no_atom_moved_in_this_functional": true, "nearest_atoms_Å": {"Se": [2.5, 2.5, 2.5, 2.5, 2.51, 2.51]}, "guest_off_its_site_Å": 0.02, "largest_move_of_a_host_atom_Å": 0.1, "the_cell's_moment_μB": 0, "highest_filled_orbital": {"eV": 0.91, "percent_on_the_guest": 3}, "lowest_empty_orbital": {"eV": 1.53, "percent_on_the_guest": 0}}}}}, "structure": {"host": {"relaxed_in": "r²SCAN+rVV10", "relaxed_by": "our DFT code", "cell": {"a": 3.305, "c": 13.093}, "sites": [["Mo", "2c", "1/3", "2/3", 0.25], ["Se", "4f", "1/3", "2/3", 0.6234]], "starting_structure": "a calculated one from the Materials Project"}, "defect_in_r²SCAN+rVV10": {"supercell_vectors_Å": [[9.916, 0.0, 0.0], [4.958, 8.588, 0.0], [0.0, 0.0, 13.093]], "the_16_nearest_atoms_from_the_guest_by_charge_Å": {"0": [["Se", -0.06, 1.94, 1.63], ["Se", 1.65, -1.04, 1.63], ["Se", -1.7, -0.99, -1.62], ["Se", -0.06, 1.95, -1.64], ["Se", 1.66, -1.04, -1.64], ["Se", -1.7, -1.0, 1.64], ["Mo", 3.34, -0.05, 0.0], ["Mo", 1.63, 2.92, 0.0], ["Mo", -3.42, -0.04, 0.01], ["Mo", -1.74, -2.96, 0.01], ["Mo", -1.74, 2.96, 0.0], ["Mo", 1.7, -3.01, 0.0], ["Se", 3.25, 1.87, 1.64], ["Se", 3.26, 1.88, -1.64], ["Se", -3.33, 1.88, -1.65], ["Se", -3.32, 1.88, 1.66]], "-1": [["Se", -0.04, 1.94, 1.63], ["Se", -0.04, 1.94, -1.64], ["Se", 1.66, -1.01, 1.63], ["Se", 1.66, -1.01, -1.64], ["Se", -1.69, -0.99, 1.62], ["Se", -1.69, -0.99, -1.63], ["Mo", 1.63, 2.95, 0.0], ["Mo", 3.38, -0.07, 0.0], ["Mo", -1.72, 2.94, 0.0], ["Mo", 1.68, -2.97, 0.0], ["Mo", -3.42, -0.04, 0.0], ["Mo", -1.73, -2.96, 0.0], ["Se", 3.25, 1.87, 1.63], ["Se", 3.25, 1.87, -1.64], ["Se", -3.32, 1.88, 1.64], ["Se", -3.32, 1.88, -1.65]], "-2": [["Se", -0.05, 1.91, 1.63], ["Se", 1.64, -1.01, 1.63], ["Se", -0.05, 1.92, -1.64], ["Se", 1.64, -1.01, -1.63], ["Se", -1.7, -0.99, -1.61], ["Se", -1.7, -0.99, 1.63], ["Mo", 3.34, -0.02, 0.0], ["Mo", 1.64, 2.9, 0.0], ["Mo", -1.71, 2.93, 0.0], ["Mo", 1.7, -2.96, 0.0], ["Mo", -3.43, -0.02, 0.01], ["Mo", -1.75, -2.96, 0.01], ["Se", 3.27, 1.89, 1.65], ["Se", 3.27, 1.89, -1.65], ["Se", -0.03, -3.82, -1.63], ["Se", -0.02, -3.82, 1.65]], "-3": [["Se", -0.02, 1.91, 1.62], ["Se", 1.65, -0.98, -1.62], ["Se", -1.66, -0.97, 1.61], ["Se", 1.65, -0.98, 1.62], ["Se", -1.67, -0.97, -1.62], ["Se", -0.02, 1.93, -1.63], ["Mo", 1.65, 2.94, 0.0], ["Mo", -1.69, 2.92, 0.0], ["Mo", 3.38, -0.05, 0.0], ["Mo", 1.68, -2.93, 0.0], ["Mo", -3.41, -0.02, 0.0], ["Mo", -1.71, -2.95, 0.0], ["Se", 3.28, 1.89, 1.64], ["Se", 3.28, 1.89, -1.64], ["Se", -3.31, 1.9, 1.64], ["Se", -3.32, 1.9, -1.65]]}}}, "notes": {"on all the methods": ["Charges from +1 to −3 were calculated, in a supercell of 54 atoms whose images lie 9.9 Å apart. There, at one mean-value k-point, away from Γ, VASP relaxed 40 defect structures with PBEsol, and then, with r²SCAN+rVV10, the best at each charge that the defect held. A relaxation stops, often at its first step in the second functional, once it is predicted to gain under 4 meV more in the first or 8 meV in the second (16 after its first step), and that gain is counted. One that runs out of steps may have up to 50 meV left. The size correction (after Kumagai and Oba) uses a static permittivity of 6.8 to 16.4 by axis. That correction takes the crystal as uniform, and served for the search's comparisons of sites, structures and spins in PBEsol and r²SCAN+rVV10, and for relaxation energies. For the formation energies and levels it was then replaced, in each functional and supercell, by a like correction for a Gaussian charge in a stack of dielectric slabs, one for each layer, with 0.6 Å of vacuum between them and the same overall permittivities. That includes a dipole across the nearest gap between layers, whose size was matched to the far atoms' potentials. None of the tests against measurements used the slabs. Of the structures in PBEsol, 20 began from random distortions, at charges of +1, 0, −1, −2 and −3. Where PBEsol left other forms near the best there, the lowest few were relaxed in r²SCAN+rVV10 too. That stage found no clearly lower state that is counted.", "Each layer's mean position in its plane was held, since in a supercell one defect can make whole layers slide, as it couldn't in a large crystal. That near the conduction-band bottom, and at so high a charge, (−2/−3) may not lie in the gap at all, given the error of the correction for the cell's size.", "This Al has its usual valence at a charge of −1, so at −3 the last electrons may be trapped on the host's atoms beside it.", "Only the nearest neighbours are listed, so longer bonds may be left out.", "Every value leaves out spin–orbit coupling, which in r²SCAN+rVV10 hardly changes the host's gap.", "The host was relaxed with its symmetry kept. On a coarser k-mesh that both codes took, VASP's gap with the supercell's PAW files differs from our DFT code's in HSE06 by −0.001 eV (−0.1%), and in DD-RSH-CAM by +0.014 eV (+1.0%).", "DD-RSH-CAM's share of exact exchange comes from the electronic permittivity in r²SCAN, and wasn't made self-consistent. Fitted to the screening in the random-phase approximation on r²SCAN's bands, its inverse range is 1.35 Å⁻¹.", "The search can still miss a lower structure. In 91 settled defects of a random sample, twelve further random starting structures at each charge that they held lowered the least energy at some Fermi level by over 0.1 eV in 11, in r²SCAN's first supercell. The median of those falls was 0.4 eV (17% of the gap), and the largest 1.9 eV. Counting unstable charges too, 27 of 424 states fell by over 0.1 eV. This record's values include no such further random structures.", "To scale any error here, 0.1 eV is 7.2% of this crystal's gap in HSE06. The tests and other runs of ours that the methods' notes cite mostly used earlier builds of the programs."], "on r²SCAN+rVV10": ["Aligned by the mean electrostatic potential, HSE06's valence-band top lies 0.24 eV below r²SCAN+rVV10's, and its conduction-band bottom 0.18 eV above r²SCAN+rVV10's, whose gap is 0.98 eV with the supercell's settings. Unless it is said below, a deep level stays put while those edges move, so its depth changes by that edge's shift.", "With r²SCAN+rVV10, VASP also relaxed the states that are stable or nearly so in a larger supercell, of 114 atoms whose images lie 14.4 Å apart, and corrected them likewise. That changed their energies by +0.17 eV at +1, −0.09 eV at 0, 0.00 eV at −1, −0.05 eV at −2 and −0.17 eV at −3. In that cell they and the perfect crystal were last relaxed with four k-points in place of one, which by itself changed their energies by up to 0.02 eV. The results include those changes, while the structures and the relaxation that follows a capture are the first cell's. Any other charge takes the change of the nearest one that was repeated. Counting from the valence-band top, the first cell alone gave (+1/0) at 0.04 eV; (0/−1) at 0.40 eV; (−1/−2) at 0.91 eV; (−2/−3) at 1.28 eV. A still larger cell might move (−2/−3) by up to as much again, either way.", "No positive state was found to be stable in the gap (though the crossing (+1/0) lies only 0.22 eV inside the valence band).", "At a charge of −1, with two unpaired electrons and 73% of the atoms' spin on four Mo, it has 6 Se at 2.54 Å, where Mo had 6 Se at 2.53 Å. At a charge of 0, with one unpaired electron and 75% of the atoms' spin on three Mo, it has 6 Se at 2.54 to 2.56 Å, where Mo had 6 Se at 2.53 Å. At a charge of −2, with one unpaired electron and 72% of the atoms' spin on three Mo, it has 6 Se at 2.51 to 2.55 Å, where Mo had 6 Se at 2.53 Å. At a charge of −3, it has 6 Se at 2.52 Å, where Mo had 6 Se at 2.53 Å.", "At a charge of 0 the defect can capture an electron from the conduction-band bottom, which frees 0.91 eV. The atoms then move, by 1.1 amu^½ Å in mass-weighted distance, and give 0.06 eV to phonons, so the emission peaks at 0.85 eV. They relax too little within the cell for the phonons' energy to be told from noise, but by a classical estimate the band is 0.13 eV wide at half its height at 300 K. As it came, that energy is 22 meV, for a Huang–Rhys factor of 2.9, which is only for information. The two states' parabolas cross 2.8 eV up, which is the classical barrier to capture without light. Any error in HSE06's gap passes into these energies. With so little relaxation the barrier can't be told from noise either. In our tests of an earlier version of this method in GaN, emission peaks were 0.15 to 0.9 eV too low, or 4 to 26% of its gap.", "These further numbers aren't settled. At a charge of −2 the search for a trapped hole found one that is bound by 0.93 eV, but only 20% of it lies on its leading atom. The distortion that traps the hole costs 0.10 eV, so that its light would peak at 0.37 eV.", "The chemical potentials rest on energies at 0 K in r²SCAN+rVV10, by our DFT code, of the elements, the host and any competing phases, each relaxed within its symmetry and searched for lower magnetic states in small cells. Those phases were picked from lists of known and predicted crystals by earlier calculations and learned potentials' estimates, so one may have been missed. Unmeasured cells that seem to be only the host with a little of the guest weren't counted."], "on HSE06": ["Our DFT code then relaxed the perfect cell and five of the defect's structures in HSE06, on the same lattice but without dispersion forces. The perfect cell's atoms moved by up to 0.02 Å, which gained 0.16 eV, and the defect's structures were given the same moves beforehand. The valence-band top and the gap of 1.41 eV are HSE06's by our DFT code for the crystal's own cell, whose atoms were relaxed likewise, but on a k-mesh and with its symmetry kept. That widened the gap by 0.02 eV.", "At each structure's end our DFT code searched for a lower electronic state, with the net spin free. The atoms were held in that search, so it can miss a state that is lower only once they have moved. At a charge of +1 the state that counts is that search's, with opposed moments and no net spin, and lies 0.05 eV below the state with no net spin from which the search began, which is part of its gain on relaxing. At a charge of −3 that search didn't finish.", "With r²SCAN+rVV10, VASP also relaxed the states that are stable or nearly so in a larger supercell, of 114 atoms whose images lie 14.4 Å apart, and corrected them likewise. That changed their energies by +0.17 eV at +1, −0.09 eV at 0, 0.00 eV at −1, −0.05 eV at −2 and −0.17 eV at −3. In that cell they and the perfect crystal were last relaxed with four k-points in place of one, which by itself changed their energies by up to 0.02 eV. HSE06 wasn't run in that cell, and its energies at those charges are given the same changes. A still larger cell might move a level by up to as much again, either way. Any other charge takes the change of the nearest one that was repeated.", "As the Fermi level rises through the gap, the defect's charge goes from 0 to −1, then −2, then −3. (0/−1) lies 0.47 eV above the valence-band top and 0.94 eV below the conduction-band bottom. (−1/−2) lies 0.75 eV above the valence-band top and 0.66 eV below the conduction-band bottom. (−2/−3) lies 1.12 eV above the valence-band top and 0.29 eV below the conduction-band bottom. No positive state was found to be stable in the gap (though the crossing (+1/0) lies only 0.36 eV inside the valence band).", "Counting from the valence-band top, the study from r²SCAN+rVV10's energies, in HSE06's gap of 1.39 eV on r²SCAN's structure, has (0/−1) at 0.48 eV; (−1/−2) at 0.86 eV; (−2/−3) at 1.17 eV.", "At a charge of −1, with two unpaired electrons and 76% of the atoms' spin on four Mo, it has 6 Se at 2.52 Å, where Mo had 6 Se at 2.51 Å. At a charge of 0, with one unpaired electron and 88% of the atoms' spin on six Mo, it has 6 Se at 2.53 Å, where Mo had 6 Se at 2.51 Å. At a charge of −2, with one unpaired electron and 80% of the atoms' spin on five Mo, it has 6 Se at 2.49 to 2.54 Å, where Mo had 6 Se at 2.51 Å. At a charge of −3, it has 6 Se at 2.50 Å, where Mo had 6 Se at 2.51 Å.", "The defect's own relaxation in HSE06 gained 0.07 eV at +1, 0.02 eV at 0, 0.01 eV at −1, 0.02 eV at −2 and 0.00 eV at −3.", "At a charge of 0 the defect can capture an electron from the conduction-band bottom, which frees 0.94 eV. The atoms then move, by 0.8 amu^½ Å in mass-weighted distance, and give 0.03 eV to phonons, so the emission peaks at 0.92 eV. They relax too little within the cell for the phonons' energy to be told from noise, but by a classical estimate the band is 0.09 eV wide at half its height at 300 K. As it came, that energy is 22 meV, for a Huang–Rhys factor of 1.2, which is only for information. The two states' parabolas cross 7.8 eV up, which is the classical barrier to capture without light. Any error in HSE06's gap passes into these energies. With so little relaxation the barrier can't be told from noise either. This hybrid's light, as it's calculated here, wasn't checked against measurement."], "on DD-RSH-CAM": ["Our DFT code then relaxed the perfect cell and five of the defect's structures in DD-RSH-CAM, on the same lattice but without dispersion forces. The perfect cell's atoms moved by up to 0.02 Å, which gained 0.14 eV, and the defect's structures were given the same moves beforehand. The valence-band top and the gap of 1.38 eV are DD-RSH-CAM's by our DFT code for the crystal's own cell, whose atoms were relaxed likewise, but on a k-mesh and with its symmetry kept. That widened the gap by 0.02 eV. DD-RSH-CAM's share of exact exchange falls from 100% at short range to 8% at long range, which is the inverse of the crystal's electronic permittivity, and is half way between at 0.4 Å. Where a band edge is made of d levels whose shell isn't full, DD-RSH-CAM's gap can be far too wide: by 1 to 3 eV in the monoxides from MnO to NiO (Liu et al., 2020, J. Phys.: Condens. Matter 32, 015502). In our tests it is 0.7 eV too wide in TiO₂, whose shell is empty, and in LiCoO₂, whose cobalt has no moment, it is 6.5 eV where HSE06 gives 4.2.", "At each structure's end our DFT code searched for a lower electronic state, with the net spin free. The atoms were held in that search, so it can miss a state that is lower only once they have moved. At a charge of +1 the state that counts is that search's, with opposed moments and no net spin, and lies 0.06 eV below the state with no net spin from which the search began, which is part of its gain on relaxing. At a charge of −3 that search didn't finish.", "With r²SCAN+rVV10, VASP also relaxed the states that are stable or nearly so in a larger supercell, of 114 atoms whose images lie 14.4 Å apart, and corrected them likewise. That changed their energies by +0.17 eV at +1, −0.09 eV at 0, 0.00 eV at −1, −0.05 eV at −2 and −0.17 eV at −3. In that cell they and the perfect crystal were last relaxed with four k-points in place of one, which by itself changed their energies by up to 0.02 eV. DD-RSH-CAM wasn't run in that cell, and its energies at those charges are given the same changes. A still larger cell might move a level by up to as much again, either way. Any other charge takes the change of the nearest one that was repeated.", "As the Fermi level rises through the gap, the defect's charge goes from 0 to −1, then −2, then −3. (0/−1) lies 0.47 eV above the valence-band top and 0.91 eV below the conduction-band bottom. (−1/−2) lies 0.76 eV above the valence-band top and 0.63 eV below the conduction-band bottom. (−2/−3) lies 1.15 eV above the valence-band top and 0.23 eV below the conduction-band bottom. No positive state was found to be stable in the gap (though the crossing (+1/0) lies only 0.36 eV inside the valence band).", "Counting from the valence-band top, the study from r²SCAN+rVV10's energies, in HSE06's gap of 1.4 eV, has (0/−1) at 0.48 eV; (−1/−2) at 0.86 eV; (−2/−3) at 1.17 eV. That puts (0/−1) 0.91 eV, (−1/−2) 0.53 eV and (−2/−3) 0.23 eV below HSE06's conduction-band bottom.", "At a charge of −1, with two unpaired electrons and 76% of the atoms' spin on four Mo, it has 6 Se at 2.53 Å, where Mo had 6 Se at 2.51 Å. At a charge of 0, with one unpaired electron and 88% of the atoms' spin on six Mo, it has 6 Se at 2.54 Å, where Mo had 6 Se at 2.51 Å. At a charge of −2, with one unpaired electron and 91% of the atoms' spin on six Mo, it has 6 Se at 2.49 to 2.54 Å, where Mo had 6 Se at 2.51 Å. At a charge of −3, it has 6 Se at 2.50 Å, where Mo had 6 Se at 2.51 Å.", "The defect's own relaxation in DD-RSH-CAM gained 0.08 eV at +1, 0.02 eV at 0, 0.01 eV at −1, 0.02 eV at −2 and 0.00 eV at −3.", "At a charge of 0 the defect can capture an electron from the conduction-band bottom, which frees 0.91 eV. The atoms then move, by 0.8 amu^½ Å in mass-weighted distance, and give 0.03 eV to phonons, so the emission peaks at 0.88 eV. They relax too little within the cell for the phonons' energy to be told from noise, but by a classical estimate the band is 0.09 eV wide at half its height at 300 K. As it came, that energy is 21 meV, for a Huang–Rhys factor of 1.3, which is only for information. The two states' parabolas cross 7.0 eV up, which is the classical barrier to capture without light. Any error in DD-RSH-CAM's gap passes into these energies. With so little relaxation the barrier can't be told from noise either. This hybrid's light, as it's calculated here, wasn't checked against measurement."]}, "run_times": ["HSE06 single point, with a search for lower states, in our DFT code, 2 runs (54 atoms): 709 to 1,090 s each on 8 vCPUs (Intel Xeon).", "HSE06 relaxation, with a search for lower states, in our DFT code, 6 runs (54 atoms): 465 to 3,227 s each on 8 vCPUs (AMD EPYC, Intel Xeon).", "HSE06 band edges of the host in our DFT code (6 atoms): 7 s on 16 vCPUs (AMD EPYC).", "HSE06 relaxation of the host's own cell in our DFT code (6 atoms): 10 s on 8 vCPUs (AMD EPYC).", "HSE06 band edges of the host in our DFT code (6 atoms): 25 s on 8 vCPUs (Intel Xeon).", "DD-RSH-CAM single point, with a search for lower states, in our DFT code, 2 runs (54 atoms): 744 to 1,775 s each on 8 vCPUs (Intel Xeon).", "DD-RSH-CAM relaxation, with a search for lower states, in our DFT code, 6 runs (54 atoms): 312 to 4,893 s each on 8 vCPUs (AMD EPYC, Intel Xeon).", "DD-RSH-CAM band edges of the host in our DFT code (6 atoms): 7 s on 16 vCPUs (AMD EPYC).", "DD-RSH-CAM relaxation of the host's own cell in our DFT code (6 atoms): 13 s on 8 vCPUs (AMD EPYC).", "DD-RSH-CAM band edges of the host in our DFT code (6 atoms): 30 s on 8 vCPUs (Intel Xeon).", "HSE06 single point of a reference in our DFT code, 2 runs (1 atoms): 11 s each on 8 vCPUs (AMD EPYC).", "r²SCAN+rVV10 single point, with a search for lower states, in our DFT code, 5 runs (54 atoms): 118 to 741 s each on 8 vCPUs (AMD EPYC, Intel Xeon).", "r²SCAN+rVV10 single point of a reference in our DFT code, 2 runs (1 atoms): 2 to 4 s each on 8 vCPUs (AMD EPYC).", "G₀W₀ of the host in our DFT code (6 atoms): 16 s on 16 vCPUs (AMD EPYC).", "G₀W₀ of a doped supercell in our DFT code (54 atoms): 74 s on 16 vCPUs (AMD EPYC)."]}